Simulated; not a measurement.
{"material": "P6/mmm TaB₂(10-12) on I4/m Ti₄O₅(100)", "family": "joints between two conductors", "design": {"substrate": "Ti4O5", "film": "TaB2", "fit": 1}, "method": "One abrupt interface between two stoichiometric slabs in vacuum, at 0 K, with the film strained to the substrate. Indices are on the axes of each space group's standard setting. Each crystal was relaxed beforehand in r²SCAN+rVV10 in VASP. The learned potential PET-MAD ranked its faces and endings, and with D3 chose the arrangement, and but for magnetic metals and some other magnets set the film's thinning and inner displacements and each slab's far face, which DFT holds as they are. r²SCAN+rVV10 in our DFT code (PAW, 480 eV, dipole correction) relaxed up to 6 Å on each side of the interface, and the same atoms of each slab alone, for up to three pairs of endings. The values are those of the pair with the highest work of separation less the cost of its two cuts, which is the potential's less what the bare slabs gain in DFT.", "check_against_measurements": {"summary": "The works were compared with published values for 30 pairs. The 6 pairs of solid elements, whose values rest on estimated surface energies, were 0.27 J/m² off (root mean square), but the 24 of a metal on a carbide, nitride or boride, mostly measured as liquid drops and then raised by 28% (the median by which the solid metals' calculated surface energies exceed their liquids' measured surface tensions), were 1.3 J/m² too high on average, and their differences hardly beat predicting none (1.15 against 1.26 J/m²). The work functions of 41 faces, nearly all of elements, were 0.31 eV off, and 0.11 eV too low on average. Works between other compounds, and the distance, are unchecked. About a fifth of the library was added after this comparison: most of its magnets, ordered alloys and semimetals, every crystal of over 24 atoms, and those with Pr, Nd or a noble gas.", "properties": {"work of separation": {"bar": "missed, with an error in a change of 1.18 J/m², against a bar of 0.45 and 1.44 for predicting no change", "least_change_taken_as_resolved": "1.45 J/m²"}, "contact potential": {"bar": "missed, with an error in a change of 0.41 eV, against a bar of 0.30 and 0.82 for predicting no change", "least_change_taken_as_resolved": "0.45 eV"}}}, "warnings": ["Nothing tests how far the two crystals would react in time, or whether this interface could be grown. Other faces, endings or oxygen contents can give very different values."], "caution": "Some of these results are doubtful; see the notes after them.", "substrate": {"formula": "Ti4O5", "space_group": "I4/m", "lattice_lengths_A": [6.59, 6.59, 4.143], "face": "(100)", "cells_in_the_ending": 1, "outer_planes_before_relaxing": "TiO, TiO at 0.7 Å, TiO at 1.4 Å, TiO at 2.0 Å", "on_the_relaxed_bare_face": "each element's outermost atom lies at a depth of 0.0 Å for O and 0.3 Å for Ti", "bare_work_function_eV": 2.81}, "film": {"formula": "TaB2", "space_group": "P6/mmm", "lattice_lengths_A": [3.082, 3.082, 3.31], "face": "(10-12)", "cells_in_the_ending": 1, "outer_planes_before_relaxing": "B, B at 0.5 Å, Ta at 0.9 Å, B at 1.4 Å", "on_the_relaxed_bare_face": "each element's outermost atom lies at a depth of 0.0 Å for B and 0.8 Å for Ta", "note": "The lattice lengths are the unstrained crystal's, and the bare levels the strained film's.", "bare_work_function_eV": 4.92}, "fit": "4 cells of TaB₂(10-12) on 3 of Ti₄O₅(100), with [10-1-1] along [010], in 81.9 Å² and 204 atoms; the film is strained by +4.9% and +0.8% in the plane and −0.8% along its normal", "values": {"work_of_separation_J_per_m2": 3.4, "shortest_distance_across_A": 2.15, "contact_potential_eV": 2.11}, "standard_errors": {"work_of_separation_J_per_m2": 0.03, "contact_potential_eV": 0.36, "shortest_distance_across_A": 0.08}, "definitions": {"work_of_separation_J_per_m2": "The energy to part the interface into two relaxed slabs, with the film still strained.", "shortest_distance_across_A": "The shortest distance between an atom of the substrate and one of the film.", "contact_potential_eV": "The film's work function less the substrate's, on the bare faces that join.", "standard_errors": "Rough allowances for tied endings, a field in a slab, charge in r²SCAN's bands or a semimetal's gap on the k-mesh. They aren't statistical, and leave out the method's own error."}, "search": ["the learned potential PET-MAD, with D3's dispersion, relaxed 96 placings of 6 pairs of endings, and has a work of separation of 3.44 J/m² for this one", "Ti₄O₅ ends, before relaxing and in one cell of its face, in TiO, TiO at 0.7 Å, TiO at 1.4 Å, TiO at 2.0 Å", "TaB₂ ends, before relaxing and in one cell of its face, in B, B at 0.5 Å, Ta at 0.9 Å, B at 1.4 Å"], "other_endings": ["in the same DFT with TaB₂ ending in Ta, B at 0.5 Å, B at 0.9 Å, Ta at 1.4 Å, which ranks 0.02 J/m² behind: contact potential +1.39 eV and work of separation 3.34 J/m², with a bare work function of 4.20 eV for TaB₂ and B–Ti nearest across (its joined cell's furthest atom, of Ti, moved 0.89 Å)", "in the same DFT with Ti₄O₅ ending in O, TiO at 0.7 Å, TiO at 1.3 Å, TiO at 2.0 Å and TaB₂ ending in Ta, B at 0.5 Å, B at 0.9 Å, Ta at 1.4 Å, which ranks 0.70 J/m² behind: contact potential +0.70 eV and work of separation 2.68 J/m², with a bare work function of 3.50 eV for Ti₄O₅, a bare work function of 4.20 eV for TaB₂ and Ta–O nearest across (its joined cell's furthest atom, of Ti, moved 1.01 Å)", "another pair of endings ties with the first, in this ranking or in the potential's alone, so its values could have come first"], "bonding": "shortest distance across 2.15 Å (B–Ti, the film's atom first); contacts within 1.17 times their covalent radii and 0.7 Å of both atoms' shortest: B–Ti 28.1 per nm² at 2.15–2.80 Å, Ta–O 1.2 per nm² at 2.28 Å, Ta–Ti 3.7 per nm² at 2.73–3.21 Å", "structure": {"cell_A": [[0.0, 6.59, 0.0], [-12.43, 0.0, 0.0], [0.0, 0.0, 38.4]], "symbols": "O O Ti O Ti Ti O Ti O O O Ti O Ti Ti O Ti O O O Ti O Ti Ti O Ti O O O Ti O Ti Ti O Ti O O O Ti O Ti Ti O Ti O O O Ti O Ti Ti O Ti O O O Ti O Ti Ti O Ti O O O Ti O Ti Ti O Ti O O O Ti O Ti Ti O Ti O O O Ti O Ti Ti O Ti O O O Ti O Ti Ti O Ti O O O Ti O Ti Ti O Ti O Ta B B Ta B B Ta B B Ta B B Ta B B Ta B B Ta B B Ta B B Ta B B Ta B B Ta B B Ta B B Ta B B Ta B B Ta B B Ta B B Ta B B Ta B B Ta B B Ta B B Ta B B Ta B B Ta B B Ta B B Ta B B Ta B B Ta B B Ta B B Ta B B Ta B B Ta B B Ta B B", "substrate_atoms": 108, "positions_from_the_learned_potential_A": [[-8.3, 6.39, 7.25], [-6.22, 4.44, 7.69], [-4.15, 4.64, 7.85], [-8.29, 2.63, 8.19], [-6.22, 2.63, 8.54], [-4.15, 0.73, 8.8], [-6.22, 0.63, 9.08], [-6.22, 5.14, 9.7], [-8.29, 5.32, 9.69], [-6.22, 3.25, 10.34], [-8.29, 1.23, 10.91], [-6.22, 1.39, 11.08], [-6.21, 6.01, 11.66], [-8.28, 5.87, 11.75], [-6.22, 4.01, 12.18], [-8.29, 3.89, 12.37], [-8.29, 1.87, 12.91], [-6.21, 2.04, 13.03], [-8.29, 0.0, 13.63], [-6.21, 4.55, 14.23], [-4.15, 4.75, 14.27], [-8.25, 2.72, 14.88], [-6.15, 2.56, 15.06], [-4.21, 0.76, 15.55], [-6.25, 0.57, 15.6], [-6.21, 5.21, 16.22], [-8.27, 5.4, 16.34], [-6.18, 3.43, 16.88], [-8.25, 1.33, 17.68], [-6.11, 1.58, 17.47], [-6.16, 6.05, 18.14], [-8.25, 6.25, 18.92], [-6.1, 4.36, 19.25], [-8.25, 4.32, 19.36], [-8.25, 2.34, 19.59], [-6.34, 2.46, 19.23], [-4.15, 6.39, 7.25], [-2.08, 4.44, 7.69], [-0.01, 4.64, 7.85], [-4.15, 2.63, 8.19], [-2.07, 2.63, 8.54], [-0.0, 0.73, 8.8], [-2.08, 0.63, 9.08], [-2.08, 5.14, 9.7], [-4.15, 5.32, 9.69], [-2.07, 3.25, 10.34], [-4.14, 1.23, 10.91], [-2.07, 1.39, 11.08], [-2.07, 6.01, 11.66], [-4.14, 5.87, 11.75], [-2.07, 4.01, 12.18], [-4.14, 3.89, 12.37], [-4.14, 1.87, 12.91], [-2.07, 2.04, 13.03], [-4.14, 0.0, 13.63], [-2.07, 4.55, 14.23], [-0.01, 4.75, 14.29], [-4.1, 2.73, 14.87], [-2.01, 2.56, 15.03], [-0.05, 0.74, 15.57], [-2.12, 0.59, 15.45], [-2.03, 5.3, 16.15], [-4.14, 5.4, 16.2], [-2.04, 3.4, 16.8], [-4.13, 1.22, 17.58], [-2.01, 1.43, 17.4], [-2.03, 6.1, 18.12], [-4.13, 6.17, 18.89], [-2.03, 4.16, 18.63], [-4.05, 4.14, 18.84], [-3.58, 2.52, 20.37], [-2.04, 2.26, 19.12], [-0.01, 6.39, 7.25], [-10.36, 4.44, 7.69], [-8.29, 4.64, 7.85], [-0.0, 2.63, 8.19], [-10.36, 2.63, 8.54], [-8.29, 0.73, 8.8], [-10.36, 0.63, 9.08], [-10.36, 5.14, 9.7], [-0.0, 5.32, 9.69], [-10.36, 3.25, 10.34], [-0.0, 1.23, 10.91], [-10.36, 1.39, 11.08], [-10.35, 6.01, 11.66], [-12.43, 5.87, 11.75], [-10.36, 4.01, 12.18], [-12.43, 3.89, 12.37], [-12.43, 1.87, 12.91], [-10.36, 2.04, 13.03], [-12.43, 0.0, 13.63], [-10.36, 4.55, 14.23], [-8.29, 4.75, 14.34], [-12.39, 2.71, 14.87], [-10.3, 2.57, 15.07], [-8.33, 0.74, 15.57], [-10.39, 0.58, 15.59], [-10.32, 5.22, 16.21], [-12.4, 5.39, 16.22], [-10.35, 3.43, 16.88], [-12.36, 1.23, 17.6], [-10.36, 1.59, 17.47], [-10.33, 6.05, 18.14], [-12.35, 6.18, 18.9], [-10.4, 4.36, 19.25], [-0.02, 4.13, 18.85], [-0.5, 2.52, 20.38], [-10.15, 2.46, 19.23], [-6.7, 2.1, 31.15], [-6.7, 4.51, 30.85], [-5.14, 3.87, 30.89], [-5.14, 6.13, 29.96], [-5.14, 2.02, 29.46], [-3.59, 1.22, 29.05], [-6.7, 3.72, 28.58], [-6.7, 6.19, 28.13], [-5.15, 5.38, 27.69], [-5.14, 1.27, 27.21], [-5.15, 3.78, 26.75], [-3.59, 2.98, 26.29], [-6.71, 5.49, 25.81], [-6.7, 1.39, 25.35], [-5.15, 0.6, 24.91], [-5.15, 3.08, 24.43], [-5.15, 5.58, 23.99], [-3.59, 4.78, 23.55], [-6.7, 0.64, 23.04], [-6.7, 3.14, 22.49], [-5.16, 2.38, 22.07], [-5.11, 4.91, 21.77], [-5.14, 0.78, 21.15], [-3.55, 0.08, 20.88], [-9.81, 2.1, 31.15], [-9.81, 4.51, 30.85], [-8.25, 3.87, 30.89], [-8.25, 6.13, 29.96], [-8.25, 2.02, 29.46], [-6.7, 1.22, 29.05], [-9.81, 3.72, 28.58], [-9.81, 6.19, 28.13], [-8.25, 5.38, 27.69], [-8.25, 1.27, 27.21], [-8.25, 3.78, 26.75], [-6.7, 2.98, 26.29], [-9.8, 5.49, 25.81], [-9.8, 1.39, 25.35], [-8.25, 0.59, 24.88], [-8.25, 3.05, 24.4], [-8.25, 5.55, 23.94], [-6.71, 4.73, 23.5], [-9.8, 0.64, 23.04], [-9.8, 3.14, 22.49], [-8.25, 2.32, 21.98], [-8.25, 4.83, 21.61], [-8.25, 0.67, 21.08], [-6.67, 6.51, 20.78], [-0.49, 2.1, 31.15], [-0.48, 4.51, 30.85], [-11.36, 3.87, 30.89], [-11.36, 6.13, 29.96], [-11.36, 2.02, 29.46], [-9.81, 1.22, 29.05], [-0.48, 3.72, 28.58], [-0.48, 6.19, 28.13], [-11.36, 5.38, 27.69], [-11.36, 1.27, 27.21], [-11.36, 3.78, 26.75], [-9.81, 2.98, 26.29], [-0.48, 5.5, 25.83], [-0.48, 1.4, 25.38], [-11.35, 0.6, 24.91], [-11.35, 3.08, 24.43], [-11.35, 5.58, 23.99], [-9.79, 4.73, 23.5], [-0.47, 0.7, 23.1], [-0.47, 3.19, 22.57], [-11.34, 2.38, 22.06], [-11.39, 4.91, 21.77], [-11.37, 0.78, 21.15], [-9.83, 6.51, 20.78], [-3.59, 2.1, 31.15], [-3.59, 4.51, 30.85], [-2.04, 3.87, 30.89], [-2.04, 6.13, 29.96], [-2.04, 2.02, 29.46], [-0.48, 1.22, 29.05], [-3.59, 3.72, 28.58], [-3.59, 6.19, 28.13], [-2.04, 5.38, 27.69], [-2.04, 1.27, 27.21], [-2.04, 3.78, 26.75], [-0.48, 2.98, 26.29], [-3.59, 5.5, 25.83], [-3.59, 1.4, 25.38], [-2.04, 0.61, 24.92], [-2.04, 3.11, 24.44], [-2.04, 5.6, 23.99], [-0.49, 4.78, 23.55], [-3.6, 0.7, 23.09], [-3.61, 3.19, 22.57], [-2.04, 2.42, 22.13], [-2.04, 4.9, 21.75], [-2.04, 0.79, 21.28], [-0.52, 0.08, 20.88]], "relaxed_positions_A": [[-8.3, 6.39, 7.25], [-6.22, 4.44, 7.69], [-4.15, 4.64, 7.85], [-8.29, 2.63, 8.19], [-6.22, 2.63, 8.54], [-4.15, 0.73, 8.8], [-6.22, 0.63, 9.08], [-6.22, 5.14, 9.7], [-8.29, 5.32, 9.69], [-6.22, 3.25, 10.34], [-8.29, 1.23, 10.91], [-6.22, 1.39, 11.08], [-6.21, 6.01, 11.66], [-8.28, 5.87, 11.75], [-6.22, 4.01, 12.18], [-8.29, 3.89, 12.37], [-8.29, 1.87, 12.91], [-6.21, 2.04, 13.03], [-8.29, 0.0, 13.63], [-6.21, 4.55, 14.23], [-4.15, 4.75, 14.26], [-8.29, 2.72, 14.87], [-6.22, 2.59, 15.1], [-4.14, 0.76, 15.59], [-6.22, 0.58, 15.61], [-6.23, 5.19, 16.22], [-8.29, 5.4, 16.28], [-6.2, 3.43, 16.92], [-8.29, 1.26, 17.69], [-6.14, 1.57, 17.49], [-6.22, 5.99, 18.15], [-8.28, 6.25, 18.98], [-6.09, 4.32, 19.32], [-8.29, 4.34, 19.44], [-8.29, 2.38, 19.66], [-6.41, 2.42, 19.25], [-4.15, 6.39, 7.25], [-2.08, 4.44, 7.69], [-0.01, 4.64, 7.85], [-4.15, 2.63, 8.19], [-2.07, 2.63, 8.54], [-0.0, 0.73, 8.8], [-2.08, 0.63, 9.08], [-2.08, 5.14, 9.7], [-4.15, 5.32, 9.69], [-2.07, 3.25, 10.34], [-4.14, 1.23, 10.91], [-2.07, 1.39, 11.08], [-2.07, 6.01, 11.66], [-4.14, 5.87, 11.75], [-2.07, 4.01, 12.18], [-4.14, 3.89, 12.37], [-4.14, 1.87, 12.91], [-2.07, 2.04, 13.03], [-4.14, 0.0, 13.63], [-2.07, 4.55, 14.23], [0.01, 4.75, 14.26], [-4.15, 2.72, 14.84], [-2.07, 2.55, 15.04], [-0.01, 0.76, 15.59], [-2.07, 0.57, 15.44], [-2.07, 5.29, 16.16], [-4.15, 5.39, 16.21], [-2.07, 3.39, 16.82], [-4.16, 1.19, 17.61], [-2.07, 1.41, 17.41], [-2.07, 6.08, 18.15], [-4.17, 6.12, 18.93], [-2.07, 4.14, 18.67], [-4.07, 4.07, 18.91], [-3.57, 2.46, 20.45], [-2.07, 2.24, 19.15], [-0.01, 6.39, 7.25], [-10.36, 4.44, 7.69], [-8.29, 4.64, 7.85], [-0.0, 2.63, 8.19], [-10.36, 2.63, 8.54], [-8.29, 0.73, 8.8], [-10.36, 0.63, 9.08], [-10.36, 5.14, 9.7], [-0.0, 5.32, 9.69], [-10.36, 3.25, 10.34], [-0.0, 1.23, 10.91], [-10.36, 1.39, 11.08], [-10.35, 6.01, 11.66], [-12.43, 5.87, 11.75], [-10.36, 4.01, 12.18], [-12.43, 3.89, 12.37], [-12.43, 1.87, 12.91], [-10.36, 2.04, 13.03], [-12.43, 0.0, 13.63], [-10.36, 4.55, 14.23], [-8.29, 4.75, 14.3], [-12.42, 2.72, 14.84], [-10.35, 2.59, 15.1], [-8.29, 0.76, 15.59], [-10.36, 0.58, 15.61], [-10.35, 5.19, 16.22], [-12.43, 5.39, 16.22], [-10.38, 3.43, 16.92], [-12.41, 1.19, 17.6], [-10.43, 1.57, 17.49], [-10.36, 6.0, 18.15], [-12.41, 6.11, 18.92], [-10.48, 4.32, 19.32], [-0.07, 4.07, 18.91], [-0.55, 2.47, 20.45], [-10.16, 2.42, 19.25], [-6.73, 2.15, 31.19], [-6.72, 4.56, 30.9], [-5.17, 3.91, 30.94], [-5.17, 6.18, 30.0], [-5.17, 2.07, 29.5], [-3.62, 1.27, 29.09], [-6.72, 3.77, 28.62], [-6.73, 6.23, 28.17], [-5.17, 5.43, 27.73], [-5.17, 1.32, 27.26], [-5.17, 3.83, 26.79], [-3.62, 3.03, 26.34], [-6.72, 5.54, 25.85], [-6.73, 1.42, 25.4], [-5.18, 0.63, 24.94], [-5.18, 3.1, 24.5], [-5.18, 5.6, 24.02], [-3.61, 4.81, 23.58], [-6.73, 0.69, 23.1], [-6.73, 3.15, 22.55], [-5.22, 2.4, 22.08], [-5.15, 4.92, 21.81], [-5.17, 0.79, 21.2], [-3.58, 0.08, 20.92], [-9.83, 2.15, 31.19], [-9.83, 4.56, 30.9], [-8.28, 3.91, 30.94], [-8.28, 6.18, 30.0], [-8.28, 2.07, 29.5], [-6.72, 1.27, 29.09], [-9.83, 3.77, 28.62], [-9.83, 6.23, 28.17], [-8.28, 5.43, 27.73], [-8.28, 1.32, 27.26], [-8.28, 3.83, 26.79], [-6.72, 3.03, 26.34], [-9.83, 5.54, 25.85], [-9.83, 1.42, 25.4], [-8.28, 0.63, 24.92], [-8.28, 3.1, 24.49], [-8.28, 5.57, 23.99], [-6.74, 4.77, 23.52], [-9.83, 0.69, 23.1], [-9.83, 3.15, 22.55], [-8.28, 2.37, 22.01], [-8.28, 4.87, 21.66], [-8.28, 0.7, 21.15], [-6.7, 6.51, 20.85], [-0.51, 2.15, 31.19], [-0.51, 4.56, 30.9], [-11.39, 3.91, 30.94], [-11.39, 6.18, 30.0], [-11.39, 2.07, 29.5], [-9.83, 1.27, 29.09], [-0.51, 3.77, 28.62], [-0.51, 6.23, 28.17], [-11.39, 5.43, 27.73], [-11.39, 1.32, 27.26], [-11.39, 3.83, 26.79], [-9.83, 3.03, 26.34], [-0.51, 5.54, 25.87], [-0.5, 1.43, 25.43], [-11.38, 0.63, 24.94], [-11.38, 3.1, 24.5], [-11.38, 5.6, 24.02], [-9.81, 4.77, 23.52], [-0.5, 0.74, 23.14], [-0.49, 3.2, 22.6], [-11.34, 2.4, 22.08], [-11.41, 4.93, 21.81], [-11.39, 0.79, 21.2], [-9.85, 6.52, 20.85], [-3.62, 2.15, 31.19], [-3.62, 4.56, 30.9], [-2.06, 3.91, 30.94], [-2.06, 6.18, 30.0], [-2.06, 2.07, 29.5], [-0.51, 1.27, 29.09], [-3.62, 3.77, 28.62], [-3.62, 6.23, 28.17], [-2.06, 5.43, 27.73], [-2.06, 1.32, 27.26], [-2.06, 3.83, 26.79], [-0.51, 3.03, 26.34], [-3.62, 5.54, 25.87], [-3.62, 1.43, 25.43], [-2.06, 0.64, 24.96], [-2.06, 3.12, 24.51], [-2.06, 5.61, 24.03], [-0.52, 4.81, 23.58], [-3.63, 0.74, 23.14], [-3.64, 3.2, 22.61], [-2.06, 2.42, 22.18], [-2.06, 4.91, 21.8], [-2.06, 0.79, 21.34], [-0.55, 0.08, 20.92]], "largest_force_eV_per_A": 0.077}, "notes_on_the_results": {"warnings": ["The joined cell has rearranged, moving an atom of Ti in Ti₄O₅ by 1.3 Å, and another search could end elsewhere.", "The crystals have begun to react or mix, and the values include that. These atoms have lost at least half of their shortest bonds to their own crystal, and are bonded to the other: 2 Ti of Ti₄O₅ (from O to B)."]}, "run_times": ["structure search with the learned potential PET-MAD and D3 (204 atoms): 474 s on 16 vCPUs (Intel Xeon).", "r²SCAN+rVV10 relaxation of a slab in our DFT code, 7 runs (96 to 204 atoms): 272 to 1,462 s each on 16 vCPUs (AMD EPYC, Intel Xeon).", "r²SCAN+rVV10 single point of a slab in our DFT code, 3 runs (204 atoms): 246 to 298 s each on 60 vCPUs (AMD EPYC).", "r²SCAN+rVV10 single point of a slab in our DFT code, 4 runs (96 to 108 atoms): 70 to 191 s each on 16 vCPUs (AMD EPYC, Intel Xeon)."]}